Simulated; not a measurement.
{"material": "amorphous Ga₉₅Mg₅ oxide", "nominal_atomic_percent": {"Ga": 38.38, "Mg": 2.02, "O": 59.6}, "how_its_cells_were_made": "The learned potential PET-MAD-S 1.6 cooled 6 melts of about 99 atoms (starting temperature 2700 to 3200 K) at 60 to 210 K/ps, with its pressure corrected to DFT's, to 45% of their starting temperature, and then to 300 K in a few ps. VASP, in r²SCAN+rVV10 without spin, then relaxed each glass's atoms and volume at 0 K. Springs kept the hot anions from pairing. So fast a quench leaves more disorder than a real glass has, and the composition may really crystallise or unmix.", "cell": "Number 5 of 6. One cell's values scatter about the glass's.", "atoms_in_the_cell": {"Ga": 38, "Mg": 2, "O": 59}, "structure": {"method": "A learned potential's quench, last relaxed in r²SCAN+rVV10 by our DFT code.", "cubic_cell_side_angstrom": 10.62, "positions_angstrom": {"Ga": [[0.14, 6.6, 9.53], [1.05, 0.85, 7.8], [7.08, 6.03, 7.18], [9.0, 9.3, 2.74], [6.84, 2.53, 6.38], [7.5, 3.54, 3.86], [10.12, 2.55, 5.84], [1.55, 4.91, 0.68], [1.98, 2.39, 2.54], [5.44, 1.59, 9.15], [7.89, 6.99, 4.19], [3.24, 9.86, 8.87], [4.0, 4.64, 8.87], [2.59, 5.86, 6.18], [7.43, 3.55, 0.76], [4.3, 3.76, 4.26], [8.53, 3.93, 8.29], [0.07, 7.19, 1.86], [6.02, 9.97, 6.71], [7.41, 9.57, 10.51], [7.81, 6.5, 10.28], [3.48, 1.96, 6.82], [10.2, 6.84, 6.36], [1.62, 8.45, 4.95], [1.5, 9.74, 2.57], [10.36, 2.67, 10.54], [9.24, 10.0, 5.5], [8.32, 0.41, 8.35], [1.05, 3.83, 8.06], [10.54, 10.25, 10.53], [4.43, 3.46, 1.03], [3.17, 7.72, 0.63], [0.87, 4.66, 3.86], [4.0, 0.21, 4.37], [5.82, 5.97, 2.3], [6.23, 9.26, 3.34], [4.0, 0.26, 1.19], [5.22, 7.69, 8.69]], "Mg": [[9.8, 1.67, 2.68], [4.8, 7.34, 5.26]], "O": [[6.0, 7.43, 6.83], [5.33, 5.84, 8.79], [3.29, 4.47, 0.01], [6.97, 4.21, 7.18], [10.53, 9.21, 1.45], [6.71, 7.97, 9.93], [8.77, 3.57, 10.14], [1.67, 2.59, 6.74], [3.51, 8.1, 9.48], [1.08, 0.88, 2.48], [10.03, 3.99, 7.12], [2.93, 7.65, 5.93], [4.99, 9.43, 8.08], [2.8, 0.29, 7.36], [2.54, 3.88, 3.47], [2.38, 10.02, 4.3], [0.02, 3.04, 4.1], [2.52, 5.03, 7.81], [4.97, 10.51, 2.74], [7.32, 5.33, 3.57], [0.61, 2.23, 9.0], [5.63, 1.23, 7.07], [4.44, 6.86, 1.49], [0.54, 5.43, 2.25], [5.22, 9.61, 5.09], [9.05, 9.75, 9.51], [1.0, 3.18, 1.16], [7.42, 9.53, 1.74], [10.23, 0.75, 6.58], [8.08, 2.79, 2.28], [0.46, 7.09, 7.87], [7.87, 10.06, 6.83], [8.3, 5.86, 8.62], [5.08, 4.24, 2.55], [6.97, 5.38, 0.86], [7.81, 8.98, 4.38], [4.22, 2.87, 8.33], [4.1, 5.32, 5.27], [8.48, 6.47, 5.89], [4.14, 0.5, 10.01], [9.57, 0.07, 3.8], [9.52, 6.98, 0.2], [1.49, 6.88, 0.39], [0.55, 4.77, 9.68], [10.51, 8.58, 5.63], [9.17, 7.45, 2.92], [5.97, 7.41, 3.6], [6.85, 0.43, 9.57], [5.84, 2.86, 10.61], [1.27, 10.19, 9.26], [9.74, 1.12, 0.66], [0.89, 5.78, 5.35], [3.7, 1.92, 4.96], [1.33, 7.96, 3.16], [2.8, 9.48, 1.24], [8.34, 2.5, 5.21], [8.1, 2.13, 7.89], [5.96, 3.06, 4.77], [3.62, 1.97, 1.75]]}}, "density": {"method": "The volume that VASP's r²SCAN+rVV10 gave after the learned potential's quench.", "known_error": "It was 4% from the measured density (root mean square) in 45 oxide glasses and dense films.", "g_per_cm3": 5.05}, "thermal_conductivity": {"method": "Calculated by the harmonic theory of Allen and Feldman, in r²SCAN+rVV10 without spin, by our plane-wave PAW DFT code. That relaxed the cell's atoms again at its volume, to 0.003 eV/Å, and found its force constants by perturbation theory, at 500 eV and Γ. They were interpolated to 4×4×4 wavevectors, with the long-ranged forces of the Born charges. A mode's diffusivity sums its couplings to the others by the heat flux, and we gave that sum's delta function a Gaussian's standard deviation of 1.1 meV, which is four spacings of the lower half of the modes. The modes have Bose–Einstein statistics, and the structure is frozen at every temperature. Anharmonicity, the long free paths of sound waves, any electrons' heat and a film's interfaces are left out.", "known_error": "It usually reads low, and it failed its check on films. For about 55 bulk oxide glasses at room temperature, it gave a median 0.8 of the measured value, and 0.65 to 1.1 for eight in ten. About a quarter of those were measured as diffusivities, which we multiplied by our own heat capacities. For 19 oxide and nitride films the median was 0.8 too, but that range was 0.5 to 1.6, and it predicted the changes between one laboratory's films no better than assuming none. In–Zn and In–Ga–Zn oxides read 0.45 to 0.75, and no oxide of Hf or Zr could be checked. Other temperatures are nearly unchecked, and the cold values can be much lower still, as Si₃N₄'s was at 100 K.", "at_300_k_w_per_m_k": 0.891, "along_x_y_and_z_at_300_k_w_per_m_k": [0.896, 0.897, 0.881], "by_temperature_w_per_m_k": {"100 K": 0.486, "150 K": 0.652, "200 K": 0.762, "250 K": 0.838, "300 K": 0.891, "400 K": 0.958, "500 K": 0.996, "600 K": 1.02}}, "dielectric_response": {"method": "Perturbation theory in r²SCAN+rVV10 by our DFT code, on a shifted 2×2×2 mesh, with the ions' part from the harmonic modes at Γ. One soft mode can dominate that part in a cell.", "known_error": "These weren't themselves checked against measurements. In 356 oxide cells both constants were a median 2% above those of a method in VASP, whose static constant erred by about 25% against measured oxides. That one was 1.6 to 1.8 times too high for five of nine films with much La or Zr, and only 0.4 to 0.6 of the four highest measured constants, those of Nb₂O₅, SrTa₂O₆, LaLuO₃ and a bismuth borate.", "electronic_dielectric_constant": 3.48, "static_dielectric_constant": 10.9, "mean_born_charges_e": {"Ga": 2.93, "Mg": 2.14, "O": -1.96}}, "notes_on_the_results": {"remarks": ["1 of the 6 melts showed Bragg peaks at first, and ended amorphous only when cooled again, faster."]}, "run_times": ["r²SCAN+rVV10 relaxation, perturbation theory with a field and Allen–Feldman sums in our DFT code (99 atoms): 563 s on 16 vCPUs (AMD EPYC)."]}